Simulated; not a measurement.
{"formula": "SrLa2Mn2O7", "space_group": "I4mm", "property": "relaxed structure and formation energy", "method": {"name": "r²SCAN+U (U = 1.7 eV on Mn)", "program": "dft", "known_error": "On oxides and halides with a U in our tests, it missed measured formation enthalpies by 0.03 eV per atom and volumes by 1% on average. Its competing phases and elements may have used any of our builds. Put on one zero, their energies agreed within 0.13 meV per atom in nine of ten, but about one magnetic run in fifty ended in another state."}, "notes": ["A learned potential took the relaxation's first steps, and DFT finished it. No distortion of lower symmetry was looked for, except any that an order of spins or orbitals brings, so the crystal may be unstable against one.", "The hull is built from a list of measured and predicted phases of these elements, in the same method. Most of those were relaxed by a learned potential and then loosely by DFT, which in a few left the potential's cell as it was.", "The energies of the metals with a U, and of O₂, F₂ and Cl₂, each have a shift that is fitted to measured formation enthalpies.", "The states at the Fermi level are averaged over about 0.1 eV.", "A label such as La1 counts that element's sites, in the structure's order.", "The formation energy is relative to fcc Sr (ferromagnetic in r²SCAN, unlike the real metal; the moments lower that metal by about 8 meV per Sr atom), double hcp La, Mn's fitted energy and O₂'s fitted energy.", "The relaxed crystal is itself among the listed phases, one from the Materials Project.", "r²SCAN+U can choose the wrong magnetic order, or give one to a crystal that really has none."], "caution": "Some of these results are doubtful; see the notes after them.", "values": {"formation_energy_eV_per_atom": -3.013, "energy_above_hull_meV_per_atom": 13, "band_gap_eV": 0.0, "states_at_fermi_level_per_eV_per_atom": 0.07, "unenhanced_sommerfeld_coefficient_mJ_per_K2_per_mol_of_atoms": 0.15, "density_g_per_cm3": 6.3, "volume_Å3_per_atom": 12.89, "magnetic_order": "ferromagnetic", "kind_of_order_is_decided_in_this_method": false, "net_moment_μB_per_formula_unit": 8.0, "dimensions_of_bonding": 3, "is_polar": true, "nearest_neighbours_Å": {"Mn–O": 1.92, "La–O": 2.28, "Sr–O": 2.46}, "neighbours": {"Sr": "9 O (1 at 2.46, 4 at 2.69 and 4 at 2.79 Å)", "La1": "12 O (4 at 2.65, 4 at 2.75 and 4 at 2.84 Å) [LaO₁₂ cuboctahedron]", "La2": "9 O (1 at 2.28, 4 at 2.61 and 4 at 2.77 Å)", "Mn1": "6 O (4 at 1.95, 1 at 2.08 and 1 at 2.19 Å) [MnO₆ octahedron, uneven bonds, angles 86 to 94°]", "Mn2": "6 O (1 at 1.92, 4 at 1.95 and 1 at 2.04 Å) [MnO₆ octahedron]", "O1": "1 Mn at 2.19 Å, 1 La at 2.28 Å and 4 Sr at 2.79 Å", "O2 and O5": "2 Mn at 1.92 to 2.08 Å (180° apart) and 4 La at 2.61 to 2.84 Å", "O3": "1 Mn at 2.04 Å, 1 Sr at 2.46 Å and 4 La at 2.77 Å", "O4": "2 Mn at 1.95 Å (172° apart), 2 La at 2.65 Å and 2 Sr at 2.69 Å"}, "shortest_distances_of_other_pairs_Å": {"Sr–Mn": 3.25, "La–Mn": 3.26, "Sr–La": 3.66, "La–La": 3.82, "Sr–Sr": 3.89, "Mn–Mn": 3.89}, "lowest_mixture_of_other_formulas": [{"formula": "SrLaMnO4", "space_group": "Cmmm", "share_of_atoms": 0.583, "formation_energy_eV_per_atom": -3.037, "structure_is_from": "our own calculations"}, {"formula": "LaMnO3", "space_group": "Pnma", "share_of_atoms": 0.417, "formation_energy_eV_per_atom": -3.01, "structure_is_from": "the Materials Project"}], "energy_above_that_mixture_meV_per_atom": 13}, "structure": {"cell": {"a": 3.89, "c": 20.442}, "sites": [["Sr", "2a", 0, 0, 0], ["La", "2a", 0, 0, 0.1788], ["La", "2a", 0, 0, 0.3656], ["Mn", "2a", 0, 0, 0.5843], ["Mn", "2a", 0, 0, 0.7801], ["O", "2a", 0, 0, 0.4773], ["O", "2a", 0, 0, 0.6861], ["O", "2a", 0, 0, 0.8797], ["O", "4b", 0, 0.5, 0.0909], ["O", "4b", 0, 0.5, 0.2803]], "relaxed_in": "r²SCAN+U (U = 1.7 eV on Mn)", "before_relaxation": {"source": "a calculated one from the Alexandria database", "space_group": "I4mm", "cell": {"a": 3.933, "c": 20.572}, "sites": [["Sr", "2a", 0, 0, 0], ["La", "2a", 0, 0, 0.179], ["La", "2a", 0, 0, 0.3661], ["Mn", "2a", 0, 0, 0.5849], ["Mn", "2a", 0, 0, 0.7814], ["O", "2a", 0, 0, 0.4771], ["O", "2a", 0, 0, 0.687], ["O", "2a", 0, 0, 0.8811], ["O", "4b", 0, 0.5, 0.0921], ["O", "4b", 0, 0.5, 0.2819]]}}, "notes_on_the_results": {"notes": ["Through its 9 O, Sr shares faces with 4 Sr, 1 La and 4 Mn, edges with 4 La, and corners with 4 Sr, 4 La and 1 Mn. Through its 12 O, La1 shares faces with 1 Sr, 5 La and 8 Mn, and corners with 4 Sr and 8 La. Through its 9 O, La2 shares faces with 5 La and 4 Mn, edges with 4 Sr, and corners with 8 La and 1 Mn. Through its 6 O, Mn1 shares faces with 4 Sr and 4 La, and corners with 1 La and 5 Mn (Mn–O–Mn 172 to 180°). Through its 6 O, Mn2 shares faces with 8 La, and corners with 1 Sr and 5 Mn (Mn–O–Mn 180°).", "Another structure of this formula, one built by analogy with a form of SrLa₂Al₂O₇, in space group I4/mmm, lies 8 meV per atom below the crystal. That structure has a formation energy of −3.021 eV per atom and 13.0 Å³ per atom, and is listed with 12 atoms in its primitive cell. On its own mesh of k-points, that structure's gap is zero in r²SCAN+U (a full calculation may find another magnetic order, and a gap that differs by about 1 eV).", "The magnetic order is undecided, since the lowest states are too close to rank with confidence.", "The Mn ions lie on a symmetry axis and, by a rough count from the net moment, may have their d level partly filled, and no run started from a Jahn–Teller distortion that alternates from ion to ion. So r²SCAN+U could have missed a gap that needs such a distortion, or an order of the orbitals or charges.", "Occupations of the d shells' natural orbitals, out of 1 for each spin, with U = 1.7 eV on Mn: Mn1, majority 1.00, 0.99 × 2, 0.90, 0.66 and minority 0.20, 0.15, 0.08, 0.07 × 2; Mn2, majority 0.99 × 3, 0.74, 0.69 and minority 0.21, 0.20, 0.08 × 3.", "The electrons with a U may settle in several states, and this is the lowest that a search found in this cell.", "The crystal comes out as a metal with its U, which suits insulators: a U favours moments, and an order of charges or orbitals that would open a gap can be missed."]}, "run_times": {"relaxation_and_ground_state": ["The learned potential PET-OMat, first guess at the structure, which DFT may not use (12 atoms): 11 s on 4 vCPUs (AMD EPYC).", "r²SCAN+U single point, 13 runs (spin-polarised): from 10 s (12 atoms, 49 k-points, light settings) to 30 s (24 atoms, 64 k-points, light settings) on 4 vCPUs (AMD EPYC), summing to 3.7 min.", "r²SCAN+U single point, 13 runs (spin-polarised): from 13 s (12 atoms, 8×8×8 k-mesh, light settings) to 6.5 min (48 atoms, 200 k-points) on 16 vCPUs (AMD EPYC), summing to 16 min.", "r²SCAN+U search for the lowest filling of the orbitals, 2 runs (12 atoms, 25 k-points, spin-polarised, light settings): 12 s to 2.4 min each on 4 vCPUs (AMD EPYC).", "r²SCAN+U relaxation, 6 runs (spin-polarised): from 22 s (12 atoms, 256 k-points, 7 steps) to 9.8 min (48 atoms, 75 k-points, 17 steps) on 16 vCPUs (AMD EPYC), summing to 14 min.", "r²SCAN+U relaxation (48 atoms, 200 k-points, spin-polarised, 9 steps): 8.3 min on 32 vCPUs (AMD EPYC).", "r²SCAN+U single point with band energies, 2 runs (12 atoms, 800 k-points, spin-polarised): 20 s (bands at 10 k-points) and 42 s (bands at 157 k-points) on 16 vCPUs.", "Together these used 13 vCPU-hours."]}}